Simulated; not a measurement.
{"molecule": "TaMeCl2", "what": "How dichloro(methyl)tantalum ionises, takes up an electron and breaks into ions, in the gas", "formula": "CH3Cl2Ta", "ligands": {"Me": "methyl"}, "about": "Each species is calculated as one molecule in vacuum, in its lowest form found. Molecules are chosen to fill series, and some have never been made.", "series": ["The ions of MMeCl2, in the gas", "The ions of TaCl2X, in the gas", "The ions of TaMe₃₋ₙClₙ, in the gas", "The ions of TaMeClₙ, in the gas", "Ions by the loss of Me from MMeCl2, in the gas", "Ions by the loss of X from TaCl2X, in the gas", "Ions by the loss of Me from TaMeClₙ, in the gas", "Ions by the loss of Cl from MMeCl2, in the gas", "Ions by the loss of Cl from TaCl2X, in the gas", "Ions by the loss of Cl from TaMeClₙ, in the gas"], "method": {"program": "PySCF 2.15.1, with density fitting. Our own code converges most of its orbitals, by direct minimisation, moves the atoms, and does some of its sums in a faster order.", "structures": "Relaxed in ωB97X-D3(BJ) and def2-TZVP (def2-SVP on C and H past 12 atoms), with core potentials beyond Kr, and with diffuse s and p functions for an anion. Differences of its forces gave the harmonic vibrations. Hirshfeld's charges and spins rest on spherical, spin-restricted Hartree–Fock atoms in their ground configurations, with fractional fillings.", "search": "A neutral's shapes, conformers and spins were searched with the learned potential OrbMol-v2, and then with DFT. Each ion was relaxed in its likely spins, first in def2-SVP, from the neutral's structure, from forms that the potential proposed and, with up to 8 atoms, from stretched and bent ones. It's the lowest form that any start reached, even if its bonds changed. Other isomers weren't searched for, and may lie lower.", "energies": "Differences of single points on those structures, with all electrons and scalar relativity (X2C), in x2c-TZVPPall with diffuse s, p and d functions (on H, x2c-TZVPall with a diffuse s). Each electronic state is the lowest found in ωB97X-D3(BJ), and the other methods start from it. Open shells are unrestricted, and so is a singlet where that was found to lower it. The main method is ωB97M-V, whose VV10 term is added after convergence, and B2GP-PLYP is a double hybrid. Each species has the spin that is lowest in ωB97M-V, unless all three other functionals put another lower. PBE0, and r²SCAN more so, tend to spread a hole or an extra electron too widely, which makes such ions too stable. An anion counts only if it holds its electron, in ωB97M-V and at its own structure, since the energy of one that doesn't depends on the basis.", "CCSD(T)": "On BHandHLYP's determinant of the same state, in x2c-QZVPPall with diffuse s to f functions (on H, x2c-TZVPPall with diffuse s and p). The empty orbitals are cut to the natural ones with fillings over about 10⁻⁴, and MP2 adds the rest. The valence is correlated, with the outer core of groups 1 to 12 and the filled d shell of groups 13 and 14. It isn't extrapolated to a complete basis.", "shared_terms": "Every method's value includes the same spin–orbit shift, from two-component X2C with Boettger's screening, in a split-valence basis, with 30% exact and 70% non-collinear Slater exchange, whose spin part is scaled where a transition metal's spin would otherwise change. In tests that scaling itself lowered a state by up to 0.14 eV (2% of an ionisation energy), and which states had it isn't recorded. The shift can also miss much of a degenerate level's lowering, which matters most in small radicals of heavy metals. Adiabatic values and thresholds are for 0 K, with the same unscaled zero-point energies. Vertical ones have none. An affinity is positive where the anion lies below the neutral.", "neutrals_whose_search_was_refined_in_PBE0-D3(BJ)_in_dft": ["TaCl2", "CH3"]}, "checks_against_measurements": ["On 24 measured vertical ionisation energies of transition metals' compounds (d⁰ and d¹⁰ halides and oxides, metallocenes and two carbonyls), ωB97M-V is off by a mean of 0.22 eV (2.3%), which passes the limit of 5% that was set beforehand, as do its trends. It had no case like this one, so this counts as unchecked.", "On 23 measured adiabatic ionisation energies of transition metals' compounds (small oxides, carbonyls, Cp compounds and three monofluorides), ωB97M-V is off by a mean of 0.22 eV (2.9%), which passes the limit of 5% that was set beforehand, as do its trends. It had no case like this one, so this counts as unchecked.", "On 36 measured adiabatic electron affinities of transition metals' compounds (mostly oxides and carbonyls, with only two halides), ωB97M-V is off by a mean of 0.20 eV (9.8%), which passes the limit of 12% that was set beforehand, as do its trends. It had no case like this one, so this counts as unchecked.", "On 14 measured vertical detachment energies (two thirds of them of metal halides' closed-shell anions), ωB97M-V is off by a mean of 0.13 eV (2.7%), but that is too few to judge. It gave no value for 1 more. Its mean signed error is -2.0%, and its largest is 0.22 eV. Its differences between related molecules are 17% off, and 5 of the 5 that are clearly not zero have the right sign. The other methods' mean errors are PBE0-D3(BJ) 11.1% on 14, r²SCAN-D4 15.0% on 14, B2GP-PLYP-D3(BJ) 5.4% on 14, CCSD(T) 1.2% on 14.", "On 16 measured thresholds of dissociative ionisation (of halomethanes, three hydrides and three carbonyls), ωB97M-V is off by a mean of 0.25 eV (2.1%), which passes the limit of 3% that was set beforehand, as do its trends. It had no case like this one, so this counts as unchecked.", "Vertical affinities and the other thresholds have no check of their own."], "check_of_the_search": "120 of these molecules, of up to 25 atoms, were drawn at random and calculated again from other starts, with twice the search. Of 63 main-group ones, 59 kept their ionisation energies and adiabatic affinity within 0.05 eV (about 0.5% of an ionisation energy), and in 1 a value changed by over 0.2 eV or only one search found the ion. Of 57 with a transition metal, 54 kept their ionisation energies and adiabatic affinity within 0.05 eV (about 0.5% of an ionisation energy), and in none a value changed by over 0.2 eV or only one search found the ion.", "check_in_a_second_code": "Psi4 1.11 repeated ωB97M-V's single points for 56 small molecules drawn at random, from its own first guess and with no search for the electronic state. Of 99 adiabatic ionisation energies and affinities, 88 agree within 0.02 eV (about 0.2% of an ionisation energy, or 1% of an affinity), and 9 differ by over 0.1 eV. In 8 of those Psi4's total energies are the higher, as they would be if it stopped in a higher state. The median difference is 0.3 meV. ", "doubts": ["Some of these results are doubtful; see the notes after them."], "ionisation": {"vertical_ionisation_energy": {"eV": {"ωB97M-V": 7.5, "PBE0-D3(BJ)": 7.48, "r²SCAN-D4": 7.4, "B2GP-PLYP-D3(BJ)": 7.39, "CCSD(T)": 7.47}, "agreement": "They agree on its sign, and span 0.11 eV (1% of ωB97M-V's).", "of_which_eV": {"spin–orbit": 0.03}}, "adiabatic_ionisation_energy": {"eV": {"ωB97M-V": 7.15, "PBE0-D3(BJ)": 7.1, "r²SCAN-D4": 7.02, "B2GP-PLYP-D3(BJ)": 7.06, "CCSD(T)": 7.17}, "agreement": "They agree on its sign, and span 0.15 eV (2% of ωB97M-V's).", "of_which_eV": {"zero-point": -0.01, "spin–orbit": 0.02}}, "the_ion's_relaxation_from_the_neutral's_structure_in_ωB97M-V_eV": -0.34, "the_orbital_that_is_emptied_in_ωB97M-V": {"percent_on": {"Ta 5d": 87, "Cl 3p": 4, "H 1s": 4}, "rms_radius_Å": 1.4, "without_that_electron_it_is_a": "doublet"}}, "attachment": {"vertical_electron_affinity": {"eV": {"ωB97M-V": 0.99, "PBE0-D3(BJ)": 0.87, "r²SCAN-D4": 0.89, "B2GP-PLYP-D3(BJ)": 1.03, "CCSD(T)": 1.11}, "agreement": "They agree on its sign, and span 0.24 eV (24% of ωB97M-V's).", "of_which_eV": {"spin–orbit": 0.04}}, "adiabatic_electron_affinity": {"eV": {"ωB97M-V": 1.14, "PBE0-D3(BJ)": 0.97, "r²SCAN-D4": 0.99, "B2GP-PLYP-D3(BJ)": 1.12, "CCSD(T)": 1.21}, "agreement": "They agree on its sign, and span 0.24 eV (21% of ωB97M-V's).", "of_which_eV": {"zero-point": 0.02, "spin–orbit": 0.07}}, "anion's_vertical_detachment_energy": {"eV": {"ωB97M-V": 1.34, "PBE0-D3(BJ)": 1.18, "r²SCAN-D4": 1.18, "B2GP-PLYP-D3(BJ)": 1.32, "CCSD(T)": 1.4}, "agreement": "They agree on its sign, and span 0.22 eV (16% of ωB97M-V's).", "of_which_eV": {"spin–orbit": 0.08}}, "the_ion's_relaxation_from_the_neutral's_structure_in_ωB97M-V_eV": -0.09, "the_extra_electron's_orbital_in_the_relaxed_anion_in_ωB97M-V": {"percent_on": {"Ta 5d": 56, "Ta 6s": 37}, "rms_radius_Å": 2.0, "without_that_electron_it_is_a": "triplet"}}, "breaking": {"a_threshold_is": "The least energy that an electron has to bring, for two parts at rest in their lowest forms. An ion can appear later than that, since no barrier or rate of breaking is calculated, and attachment happens only at the molecule's resonances, which aren't calculated either. A negative threshold means that the step gives out energy. To break a bond into neutrals or an ion pair, an electron usually has to excite the molecule first, which can take several eV more than the energy given. Only the breaks that are listed were calculated, and another, such as one within a ligand or the loss of H2 or HX, may need less.", "breaks": [{"parts": [{"species": "TaCl2", "name": "tantalum dichloride", "spins": {"TaCl2": "quartet", "TaCl2⁺": "triplet", "TaCl2⁻": "triplet"}, "in_ωB97M-V_eV": {"adiabatic ionisation energy": 7.72, "adiabatic electron affinity": 1.7}}, {"species": "CH3", "name": "methyl radical", "spins": {"CH3": "doublet", "CH3⁺": "singlet", "CH3⁻": "singlet"}, "in_ωB97M-V_eV": {"adiabatic ionisation energy": 9.74, "adiabatic electron affinity": 0.05}}], "thresholds": [{"bond dissociation energy at 0 K": "TaMeCl2 → TaCl2 + CH3", "eV": {"ωB97M-V": 3.11, "PBE0-D3(BJ)": 3.0, "r²SCAN-D4": 2.92, "B2GP-PLYP-D3(BJ)": 3.02, "CCSD(T)": 2.96}, "agreement": "They agree on its sign, and span 0.19 eV (6% of ωB97M-V's).", "of_which_eV": {"zero-point": -0.14, "spin–orbit": 0.05}}, {"dissociative ionisation": "e⁻ + TaMeCl2 → TaCl2⁺ + CH3 + 2 e⁻", "eV": {"ωB97M-V": 10.83, "PBE0-D3(BJ)": 10.76, "r²SCAN-D4": 10.62, "B2GP-PLYP-D3(BJ)": 10.72, "CCSD(T)": 10.78}, "agreement": "They agree on its sign, and span 0.21 eV (2% of ωB97M-V's).", "of_which_eV": {"zero-point": -0.12, "spin–orbit": -0.06}, "dissociation_energy_of_TaMeCl2⁺_into_these_in_ωB97M-V_eV": 3.68}, {"dissociative ionisation": "e⁻ + TaMeCl2 → TaCl2 + CH3⁺ + 2 e⁻", "eV": {"ωB97M-V": 12.85, "PBE0-D3(BJ)": 13.0, "r²SCAN-D4": 13.08, "B2GP-PLYP-D3(BJ)": 12.79, "CCSD(T)": 12.77}, "agreement": "They agree on its sign, and span 0.31 eV (2% of ωB97M-V's).", "of_which_eV": {"zero-point": -0.09, "spin–orbit": 0.05}, "dissociation_energy_of_TaMeCl2⁺_into_these_in_ωB97M-V_eV": 5.7}, {"dissociative attachment": "e⁻ + TaMeCl2 → TaCl2⁻ + CH3", "eV": {"ωB97M-V": 1.41, "PBE0-D3(BJ)": 1.66, "r²SCAN-D4": 1.73, "B2GP-PLYP-D3(BJ)": 1.46, "CCSD(T)": 1.34}, "agreement": "They agree on its sign, and span 0.39 eV (28% of ωB97M-V's).", "of_which_eV": {"zero-point": -0.14, "spin–orbit": -0.01}, "dissociation_energy_of_TaMeCl2⁻_into_these_in_ωB97M-V_eV": 2.55}, {"dissociative attachment": "e⁻ + TaMeCl2 → TaCl2 + CH3⁻", "eV": {"ωB97M-V": 3.06, "PBE0-D3(BJ)": 3.08, "r²SCAN-D4": 3.06, "B2GP-PLYP-D3(BJ)": 3.07, "CCSD(T)": 2.91}, "agreement": "They agree on its sign, and span 0.17 eV (6% of ωB97M-V's).", "of_which_eV": {"zero-point": -0.17, "spin–orbit": 0.05}, "dissociation_energy_of_TaMeCl2⁻_into_these_in_ωB97M-V_eV": 4.2}, {"ion pair": "e⁻ + TaMeCl2 → TaCl2⁺ + CH3⁻ + e⁻", "eV": {"ωB97M-V": 10.78, "PBE0-D3(BJ)": 10.83, "r²SCAN-D4": 10.75, "B2GP-PLYP-D3(BJ)": 10.77, "CCSD(T)": 10.73}, "agreement": "They agree on its sign, and span 0.10 eV (1% of ωB97M-V's).", "of_which_eV": {"zero-point": -0.15, "spin–orbit": -0.06}}]}, {"parts": [{"species": "TaMeCl", "name": "chloro(methyl)tantalum", "spins": {"TaMeCl": "quartet", "TaMeCl⁺": "triplet", "TaMeCl⁻": "triplet"}, "in_ωB97M-V_eV": {"adiabatic ionisation energy": 6.97, "adiabatic electron affinity": 1.32}}, {"species": "Cl", "name": "chlorine atom", "spins": {"Cl": "doublet", "Cl⁺": "triplet", "Cl⁻": "singlet"}, "in_ωB97M-V_eV": {"adiabatic ionisation energy": 12.99, "adiabatic electron affinity": 3.59}}], "thresholds": [{"bond dissociation energy at 0 K": "TaMeCl2 → TaMeCl + Cl", "eV": {"ωB97M-V": 5.15, "PBE0-D3(BJ)": 5.08, "r²SCAN-D4": 5.18, "B2GP-PLYP-D3(BJ)": 5.16, "CCSD(T)": 5.09}, "agreement": "They agree on its sign, and span 0.10 eV (2% of ωB97M-V's).", "of_which_eV": {"zero-point": -0.06, "spin–orbit": -0.02}}, {"dissociative ionisation": "e⁻ + TaMeCl2 → TaMeCl⁺ + Cl + 2 e⁻", "eV": {"ωB97M-V": 12.12, "PBE0-D3(BJ)": 12.06, "r²SCAN-D4": 12.1, "B2GP-PLYP-D3(BJ)": 12.09, "CCSD(T)": 12.15}, "agreement": "They agree on its sign, and span 0.09 eV (1% of ωB97M-V's).", "of_which_eV": {"zero-point": -0.05, "spin–orbit": -0.08}, "dissociation_energy_of_TaMeCl2⁺_into_these_in_ωB97M-V_eV": 4.97}, {"dissociative ionisation": "e⁻ + TaMeCl2 → TaMeCl + Cl⁺ + 2 e⁻", "eV": {"ωB97M-V": 18.14, "PBE0-D3(BJ)": 18.05, "r²SCAN-D4": 18.21, "B2GP-PLYP-D3(BJ)": 18.05, "CCSD(T)": 17.99}, "agreement": "They agree on its sign, and span 0.22 eV (1% of ωB97M-V's).", "of_which_eV": {"zero-point": -0.06, "spin–orbit": 0.0}, "dissociation_energy_of_TaMeCl2⁺_into_these_in_ωB97M-V_eV": 10.99}, {"dissociative attachment": "e⁻ + TaMeCl2 → TaMeCl⁻ + Cl", "eV": {"ωB97M-V": 3.83, "PBE0-D3(BJ)": 4.09, "r²SCAN-D4": 4.29, "B2GP-PLYP-D3(BJ)": 3.94, "CCSD(T)": 3.77}, "agreement": "They agree on its sign, and span 0.52 eV (14% of ωB97M-V's).", "of_which_eV": {"zero-point": -0.1, "spin–orbit": -0.07}, "dissociation_energy_of_TaMeCl2⁻_into_these_in_ωB97M-V_eV": 4.97}, {"dissociative attachment": "e⁻ + TaMeCl2 → TaMeCl + Cl⁻", "eV": {"ωB97M-V": 1.57, "PBE0-D3(BJ)": 1.56, "r²SCAN-D4": 1.61, "B2GP-PLYP-D3(BJ)": 1.66, "CCSD(T)": 1.57}, "agreement": "They agree on its sign, and span 0.10 eV (6% of ωB97M-V's).", "of_which_eV": {"zero-point": -0.06, "spin–orbit": 0.02}, "dissociation_energy_of_TaMeCl2⁻_into_these_in_ωB97M-V_eV": 2.71}, {"ion pair": "e⁻ + TaMeCl2 → TaMeCl⁺ + Cl⁻ + e⁻", "eV": {"ωB97M-V": 8.54, "PBE0-D3(BJ)": 8.54, "r²SCAN-D4": 8.53, "B2GP-PLYP-D3(BJ)": 8.58, "CCSD(T)": 8.63}, "agreement": "They agree on its sign, and span 0.10 eV (1% of ωB97M-V's).", "of_which_eV": {"zero-point": -0.05, "spin–orbit": -0.04}}]}], "notes": ["In ωB97M-V the lowest dissociative ionisation here is e⁻ + TaMeCl2 → TaCl2⁺ + CH3 + 2 e⁻, at 10.83 eV. It's the lowest in the other methods too.", "In ωB97M-V the lowest dissociative attachment here is e⁻ + TaMeCl2 → TaCl2⁻ + CH3, at 1.41 eV. Another is lower in PBE0-D3(BJ) and r²SCAN-D4."]}, "structures": [{"species": "TaMeCl2", "spin": "triplet", "⟨S²⟩_in_ωB97M-V": 2.0, "spins_relaxed": ["singlet", "triplet"], "electronic_energies_of_other_low_spins_over_this_one_eV": {"singlet": {"ωB97M-V": -0.02, "PBE0-D3(BJ)": 0.09, "r²SCAN-D4": 0.01, "B2GP-PLYP-D3(BJ)": 0.03, "note": "This is a mixture of spins (⟨S²⟩ is 0.56 in ωB97M-V), so the pure singlet's gap may differ much."}}, "starts_relaxed": {"by the learned potential": 50, "by DFT": 10}, "in_ωB97X-D3(BJ)": {"parts": [{"part": "Ta", "count": 1, "Hirshfeld_charge_e": 0.49, "Hirshfeld_spin": 1.84}, {"part": "Me", "count": 1, "distances_Å": {"Ta–C": 2.141}, "Hirshfeld_charge_e": -0.15, "Hirshfeld_spin": 0.09}, {"part": "Cl", "count": 2, "distances_Å": {"Ta–Cl": 2.29}, "Hirshfeld_charge_e": -0.16, "Hirshfeld_spin": 0.02}], "angles_degrees": {"C–Ta–Cl": [107, 113], "Cl–Ta–Cl": [140]}, "zero_point_energy_eV": 1.001, "harmonic_wavenumbers_cm⁻¹": "61 83 118 133 382 393 497 578 585 1226 1423 1442 3018 3096 3107", "atoms_Å": "Ta 0.000 0.000 0.000; C 0.171 -0.211 -2.124; H -0.713 0.276 -2.558; H 1.056 0.284 -2.539; H 0.167 -1.255 -2.457; Cl -1.873 1.146 0.650; Cl 1.837 -1.033 0.909"}}, {"species": "TaMeCl2⁺", "spin": "doublet", "⟨S²⟩_in_ωB97M-V": 0.75, "spins_relaxed": ["doublet", "quartet"], "starts_relaxed": {"by the learned potential": 44, "by DFT": 9}, "in_ωB97X-D3(BJ)": {"parts": [{"part": "Ta", "count": 1, "Hirshfeld_charge_e": 0.86, "Hirshfeld_spin": 0.96}, {"part": "Me", "count": 1, "distances_Å": {"Ta–C": 2.055}, "Hirshfeld_charge_e": 0.07, "Hirshfeld_spin": 0.02}, {"part": "Cl", "count": 2, "distances_Å": {"Ta–Cl": 2.209}, "Hirshfeld_charge_e": 0.03, "Hirshfeld_spin": 0.01}], "angles_degrees": {"C–Ta–Cl": [114], "Cl–Ta–Cl": [122]}, "zero_point_energy_eV": 0.99, "harmonic_wavenumbers_cm⁻¹": "73 108 115 157 309 445 461 543 633 1224 1360 1389 2898 3098 3161", "atoms_Å": "Ta 0.000 0.000 0.000; C 0.344 0.400 -1.986; H -0.284 1.179 -2.428; H 1.392 0.544 -2.264; H 0.012 -0.583 -2.398; Cl -1.772 1.033 0.820; Cl 1.842 -0.272 1.189"}}, {"species": "TaMeCl2⁻", "spin": "doublet", "⟨S²⟩_in_ωB97M-V": 0.76, "spins_relaxed": ["doublet", "quartet"], "electronic_energies_of_other_low_spins_over_this_one_eV": {"quartet": {"ωB97M-V": 0.08, "PBE0-D3(BJ)": -0.12, "r²SCAN-D4": -0.04, "B2GP-PLYP-D3(BJ)": 0.14}}, "starts_relaxed": {"by the learned potential": 44, "by DFT": 14}, "in_ωB97X-D3(BJ)": {"parts": [{"part": "Ta", "count": 1, "Hirshfeld_charge_e": -0.02, "Hirshfeld_spin": 0.9}, {"part": "Me", "count": 1, "distances_Å": {"Ta–C": 2.161}, "Hirshfeld_charge_e": -0.32, "Hirshfeld_spin": 0.04}, {"part": "Cl", "count": 1, "distances_Å": {"Ta–Cl": 2.335}, "Hirshfeld_charge_e": -0.32, "Hirshfeld_spin": 0.01}, {"part": "Cl", "count": 1, "distances_Å": {"Ta–Cl": 2.383}, "Hirshfeld_charge_e": -0.34, "Hirshfeld_spin": 0.05}], "angles_degrees": {"C–Ta–Cl": [92, 126], "Cl–Ta–Cl": [142]}, "zero_point_energy_eV": 0.977, "harmonic_wavenumbers_cm⁻¹": "64 81 125 229 306 344 428 487 555 1165 1428 1435 2976 3045 3089", "atoms_Å": "Ta 0.000 0.000 0.000; C 0.357 -0.328 -2.106; H -0.424 0.102 -2.743; H 1.321 0.125 -2.386; H 0.405 -1.411 -2.302; Cl -1.826 1.130 0.917; Cl 2.001 -1.150 0.591"}}], "notes_on_the_results": {"doubts": ["The methods disagree on the spin of TaMeCl2: the singlet is lower in ωB97M-V, by up to 0.02 eV. The relaxed TaMeCl2 is taken as the triplet in every method.", "The methods disagree on the spin of TaMeCl2⁻: the quartet is lower in PBE0-D3(BJ) and r²SCAN-D4, by up to 0.12 eV. The relaxed TaMeCl2⁻ is taken as the doublet in every method.", "The methods disagree on the spin of TaCl2: the doublet is lower in ωB97M-V, by up to 0.03 eV. The relaxed TaCl2 is taken as the quartet in every method.", "The methods disagree on the spin of TaCl2⁻: the singlet is lower in r²SCAN-D4, by up to 0.10 eV. The relaxed TaCl2⁻ is taken as the triplet in every method.", "The methods disagree on the spin of TaMeCl: the doublet is lower in ωB97M-V, by up to 0.07 eV. The relaxed TaMeCl is taken as the quartet in every method.", "The methods disagree on the spin of TaMeCl⁻: the singlet is lower in r²SCAN-D4, by up to 0.05 eV. The relaxed TaMeCl⁻ is taken as the triplet in every method."]}, "run_times": ["search over shapes, conformers and spins, with the learned potential OrbMol-v2, 2 runs (6 to 7 atoms): 25 to 30 s each on 4 vCPUs (AMD EPYC).", "ωB97X-D3(BJ) relaxations of a neutral species, with its vibrations, and its single points in four functionals and with spin–orbit coupling, and its ions at that structure, its Hartree–Fock orbitals and its dipole in small fields, in PySCF, 5 runs (1 to 7 atoms): 20 to 1,909 s each on 4 vCPUs (AMD EPYC).", "CCSD(T) in a quadruple-zeta basis, in PySCF, 6 runs (7 atoms): 437 to 1,657 s each on 16 vCPUs (AMD EPYC, Intel Xeon).", "search over the ions' shapes, conformers and spins, with the learned potential OrbMol-v2, 4 runs (3 to 7 atoms): 21 to 58 s each on 4 vCPUs (AMD EPYC).", "ωB97X-D3(BJ) relaxations of a cation, with its vibrations, and its single points in four functionals and with spin–orbit coupling, in PySCF, 5 runs (1 to 7 atoms): 14 to 848 s each on 4 vCPUs (AMD EPYC).", "ωB97X-D3(BJ) relaxations of an anion, with its vibrations, and its single points in four functionals and with spin–orbit coupling, in PySCF, 5 runs (1 to 7 atoms): 13 to 2,232 s each on 4 vCPUs (AMD EPYC).", "CCSD(T) in a quadruple-zeta basis, in PySCF, 12 runs (3 to 6 atoms): 155 to 520 s each on 8 vCPUs (AMD EPYC, Intel Xeon).", "CCSD(T) in a quadruple-zeta basis, in PySCF, 6 runs (1 to 4 atoms): 6 to 14 s each on 4 vCPUs (AMD EPYC)."]}